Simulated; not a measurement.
{"material": "amorphous SiO₂/largely crystalline HfO₂ with an oxide layer of 75% Sc and 25% Gd", "family": "dipole layers between amorphous silica and largely crystalline hafnia", "design": {"dopant": "Sc", "codopant": "Gd", "share": 25}, "added_cations_1e14_per_cm2": {"Gd": 1.81, "Sc": 5.44}, "method": "Learned potentials made this structure. NEP89 quenched the two films, and PET-MAD relaxed them, and then, with every mass set to 25 u, melted the middle of the stack at 5000 K, held it at 3200 K for 4.5 ps, cooled it to 1400 K in 9 ps and then to 100 K, and relaxed it. r²SCAN in VASP at 420 eV (PAW, Γ point, dipole correction) then relaxed it for up to 12 steps, towards 0.12 eV/Å. Atoms tagged 0 stayed where the potentials put them, and those tagged 2 moved as one body. A threshold shift is the vacuum step of a blank, which is the same stack with a layer of HfO₂, less this stack's. The learned potential is poor for open 4f shells, so it melted Y in place of Gd, and only the DFT relaxation tells the two apart. There Gd is trivalent, with its 4f electrons held in the core, so their levels are left out of the gap. Our DFT code has no PAW file of Eu, Gd or Yb with 4f in the core, so VASP calculated these cells. The undoped ones are our DFT code's.", "check_against_measurements": "This method missed its check: for six elements, differences between mean shifts were 0.32 V off, where 0.25 was allowed and predicting no change gives 0.44. That supports a large change's direction, and not its size. The other quantities are unchecked. Measured with Gd alone, in other stacks: about −0.35 V from a cap of unknown dose, though +0.11 V without the gate's silicon overlayer (Caraveo-Frescas et al., Applied Physics Letters, 2012). Measured with Sc alone, in other stacks: −0.05 V for a whole film of its oxide, with fixed charge taken out (Adachi et al., ECS Transactions 11(4), 157, 2007).", "limits": "There is no silicon channel, gate metal or fixed charge, and the layer was put at the interface by hand. The potentials have no explicit long-range electrostatics. PET-MAD's energies favour large dipoles more than r²SCAN's do, so it probably exaggerates differences between layers. The slab's free faces can set its gap. The melt's height is fixed by an assumed volume for each oxide, which the added thickness mostly repeats.", "note": "This is one small glass. Its step scatters from glass to glass by 0.6 to 1.2 V, depending on the layer, so only the mean of many is a prediction. A state's shares are of its weight inside VASP's PAW spheres, and another division would give other shares.", "zero_of_the_shifts": "The blank only adds HfO₂ to HfO₂, which should shift nothing, yet its vacuum step lies 0.26 ± 0.05 V from that of the stack with no layer, for an unknown cause. So the zero of these shifts is unsure by about that much, and those from the blank were mostly more negative than the measured ones.", "threshold_shift_of_all_cells_V": {"mean": -0.302, "standard_error": 0.073, "cells": 128, "mean_from_the_stack_with_no_layer": -0.037}, "r2SCAN": {"vacuum_step_hafnia_less_silica_eV": -1.433, "slab_gap_eV": 3.966, "highest_filled_state_shares": {"Si": 0.0, "O": 0.85, "Hf": 0.01, "Sc": 0.1, "Gd": 0.04}, "lowest_empty_state_shares": {"Si": 0.0, "O": 0.15, "Hf": 0.85, "Sc": 0.0, "Gd": 0.0}, "threshold_shift_V": -0.047, "largest_force_left_eV_per_angstrom": 0.213, "dopants": {"Gd": {"effective_coordination_number": 5.56, "oxygen_bond_angstrom": 2.284, "share_of_its_oxygens_on_Si": 0.42, "share_of_its_oxygens_on_Hf": 0.5}, "Sc": {"effective_coordination_number": 4.86, "oxygen_bond_angstrom": 2.09, "share_of_its_oxygens_on_Si": 0.29, "share_of_its_oxygens_on_Hf": 0.62}}, "Si_O_Si_bridges": 44, "oxygens_on_one_Si": 8, "O_O_bonds": 0}, "structure_from_the_learned_potentials": {"cell_angstrom": [10.5, 10.5, 29.0], "elements": "Si O Si O O O O O O Si O O Si O O O Si O O O Si O O O Si O O O O O Si O Si Si Si Si Si Si O O O O O Si Si O O O Si O O Si O Si Si O O Si O Si O O O O Si O O O O O Si O O Hf O O O O O O O O Hf Hf O Hf O O Hf O O O O O O O O O Hf Hf Hf Hf Hf Hf Hf O Hf O O O O O Hf Hf Hf Hf O O O Hf O O O Hf O O O Hf O O O O O Hf Hf O O O O Hf O Hf O O O O Sc O O Sc Sc O O Gd Sc Gd O Sc Sc O O O O O", "tags": "00101001100001000111111100000101000011100011011011010110011001000110111021122122111211212121211222121211122111121121221122221122221212211212122111111111111111111111", "positions_angstrom": [[4.132, 8.754, 5.981], [2.688, 8.373, 5.279], [9.395, 8.49, 13.793], [7.721, 10.191, 6.342], [8.855, 9.815, 14.481], [3.812, 10.216, 6.588], [1.936, 1.716, 6.099], [3.909, 3.293, 10.153], [3.458, 8.678, 12.559], [5.612, 3.394, 6.692], [0.353, 2.418, 8.189], [10.269, 0.332, 6.695], [8.254, 7.881, 8.516], [9.437, 2.73, 10.36], [8.756, 3.938, 7.951], [3.432, 5.638, 8.399], [9.342, 2.672, 8.782], [2.606, 1.257, 11.189], [9.873, 6.384, 11.512], [6.591, 3.23, 10.958], [3.356, 7.284, 11.798], [6.161, 4.342, 13.323], [8.664, 3.406, 12.643], [0.63, 4.218, 11.682], [0.407, 1.832, 6.65], [3.043, 1.366, 8.368], [9.001, 9.326, 8.499], [4.945, 4.82, 6.269], [0.233, 7.231, 5.6], [2.186, 5.954, 15.232], [9.237, 6.753, 6.039], [3.327, 7.65, 10.194], [8.638, 3.799, 6.324], [2.546, 6.866, 9.024], [3.883, 5.871, 6.844], [1.753, 7.31, 6.126], [0.844, 5.769, 11.261], [7.041, 3.139, 12.544], [5.118, 1.267, 9.897], [9.83, 2.774, 5.823], [2.514, 5.866, 5.949], [5.71, 3.415, 8.297], [2.53, 2.849, 13.559], [2.022, 1.599, 12.706], [7.04, 8.724, 6.123], [5.946, 6.725, 14.392], [0.502, 8.614, 13.792], [8.46, 1.379, 8.304], [5.481, 2.888, 9.822], [0.363, 1.781, 12.502], [4.424, 7.41, 6.869], [8.432, 7.063, 11.474], [5.634, 8.903, 5.318], [5.95, 5.945, 12.985], [10.029, 3.031, 11.834], [9.16, 6.843, 7.662], [8.917, 5.226, 5.611], [3.504, 1.698, 9.908], [7.952, 7.411, 9.994], [3.354, 1.25, 6.8], [6.888, 8.104, 7.644], [1.279, 6.087, 9.742], [7.098, 3.296, 6.027], [4.581, 2.198, 6.288], [8.854, 0.055, 7.454], [2.183, 0.232, 13.665], [4.779, 10.15, 14.318], [1.863, 7.658, 7.746], [7.268, 6.162, 12.087], [4.614, 6.307, 12.154], [3.369, 9.53, 13.958], [8.114, 7.74, 5.376], [9.172, 1.572, 23.667], [6.749, 1.568, 18.286], [0.045, 5.118, 19.518], [6.363, 1.57, 23.717], [9.172, 5.074, 23.664], [0.406, 7.002, 17.644], [1.433, 3.321, 21.905], [3.928, 8.571, 23.668], [0.759, 9.274, 16.45], [2.785, 8.572, 20.045], [1.493, 8.733, 18.369], [10.467, 10.319, 23.294], [8.03, 5.119, 19.998], [4.164, 3.39, 19.565], [3.923, 1.577, 23.663], [5.626, 3.378, 18.053], [7.8, 1.572, 22.194], [5.349, 1.614, 19.81], [3.964, 6.82, 21.708], [2.959, 10.264, 18.018], [9.178, 8.573, 23.668], [8.222, 3.339, 18.019], [8.562, 8.367, 12.413], [3.92, 5.075, 23.669], [6.362, 5.07, 23.718], [3.958, 3.328, 21.708], [6.754, 5.053, 18.296], [5.217, 6.821, 23.294], [6.745, 8.658, 18.229], [2.551, 5.072, 22.192], [9.347, 3.45, 19.679], [9.44, 6.813, 19.433], [4.151, 6.813, 19.552], [6.683, 3.322, 21.904], [10.47, 6.821, 23.289], [6.628, 1.962, 13.537], [8.028, 8.524, 19.983], [8.264, 1.574, 20.03], [8.091, 6.83, 17.903], [9.209, 3.32, 21.71], [0.937, 7.486, 15.479], [1.876, 1.525, 18.1], [7.8, 5.072, 22.194], [4.237, 10.317, 19.596], [9.212, 10.32, 21.71], [1.113, 5.072, 23.715], [6.798, 8.61, 16.2], [9.316, 10.2, 19.629], [1.112, 1.57, 23.721], [6.369, 8.573, 23.719], [6.686, 10.32, 21.902], [5.212, 3.322, 23.292], [2.909, 6.942, 17.906], [2.834, 3.386, 17.999], [6.688, 6.823, 21.907], [5.22, 10.32, 23.292], [1.436, 10.322, 21.906], [3.962, 10.318, 21.711], [0.189, 2.57, 18.575], [9.212, 6.823, 21.708], [5.326, 5.132, 19.804], [2.555, 8.573, 22.194], [2.549, 1.572, 22.195], [2.822, 1.593, 20.018], [5.531, 6.738, 17.809], [1.439, 6.823, 21.9], [0.036, 8.444, 19.777], [10.463, 3.32, 23.294], [0.547, 0.09, 18.772], [7.804, 8.572, 22.195], [1.119, 8.57, 23.717], [5.307, 8.512, 19.73], [0.662, 4.395, 16.477], [9.336, 1.588, 15.422], [1.558, 5.209, 18.162], [6.478, 1.725, 16.291], [8.108, 10.33, 18.067], [5.95, 3.447, 15.393], [9.907, 2.903, 16.652], [2.892, 8.434, 15.098], [1.36, 1.786, 16.161], [6.808, 0.134, 14.899], [2.327, 3.81, 15.325], [4.163, 6.651, 15.89], [1.998, 6.453, 12.175], [0.235, 0.28, 15.091], [7.566, 6.843, 15.794], [9.317, 7.158, 14.808], [5.621, 10.353, 18.074], [2.797, 5.126, 20.003], [4.235, 4.364, 15.622], [7.04, 4.932, 16.202]]}, "structure_after_r2SCAN": {"cell_angstrom": [10.5, 10.5, 29.0], "elements": "Si O Si O O O O O O Si O O Si O O O Si O O O Si O O O Si O O O O O Si O Si Si Si Si Si Si O O O O O Si Si O O O Si O O Si O Si Si O O Si O Si O O O O Si O O O O O Si O O Hf O O O O O O O O Hf Hf O Hf O O Hf O O O O O O O O O Hf Hf Hf Hf Hf Hf Hf O Hf O O O O O Hf Hf Hf Hf O O O Hf O O O Hf O O O Hf O O O O O Hf Hf O O O O Hf O Hf O O O O Sc O O Sc Sc O O Gd Sc Gd O Sc Sc O O O O O", "tags": "00101001100001000111111100000101000011100011011011010110011001000110111021122122111211212121211222121211122111121121221122221122221212211212122111111111111111111111", "positions_angstrom": [[4.132, 8.754, 5.981], [2.688, 8.373, 5.279], [9.325, 8.915, 13.514], [7.721, 10.191, 6.342], [8.733, 10.247, 14.137], [3.812, 10.216, 6.588], [1.936, 1.716, 6.099], [3.786, 3.46, 10.029], [3.379, 8.98, 12.4], [5.612, 3.394, 6.692], [0.353, 2.418, 8.189], [10.269, 0.332, 6.695], [8.254, 7.881, 8.516], [9.431, 2.764, 10.366], [8.756, 3.938, 7.951], [3.432, 5.638, 8.399], [9.342, 2.672, 8.782], [2.392, 1.548, 11.133], [9.923, 6.631, 11.555], [6.468, 3.551, 10.899], [3.327, 7.546, 11.712], [6.057, 4.709, 13.246], [8.537, 3.713, 12.554], [0.536, 4.39, 11.702], [0.407, 1.832, 6.65], [3.043, 1.366, 8.368], [9.001, 9.326, 8.499], [4.945, 4.82, 6.269], [0.233, 7.231, 5.6], [1.907, 6.341, 15.537], [9.237, 6.753, 6.039], [3.275, 7.798, 10.101], [8.638, 3.799, 6.324], [2.546, 6.866, 9.024], [3.883, 5.871, 6.844], [1.753, 7.31, 6.126], [0.846, 5.927, 11.298], [6.908, 3.481, 12.477], [5.006, 1.432, 10.054], [9.83, 2.774, 5.823], [2.514, 5.866, 5.949], [5.71, 3.415, 8.297], [2.416, 3.192, 13.499], [1.929, 1.916, 12.68], [7.04, 8.724, 6.123], [5.804, 7.178, 14.268], [0.428, 9.012, 13.536], [8.46, 1.379, 8.304], [5.374, 3.039, 9.828], [0.223, 2.02, 12.638], [4.424, 7.41, 6.869], [8.472, 7.276, 11.434], [5.634, 8.903, 5.318], [5.915, 6.322, 12.924], [9.914, 3.228, 11.839], [9.16, 6.843, 7.662], [8.917, 5.226, 5.611], [3.395, 1.851, 9.895], [7.918, 7.322, 9.948], [3.354, 1.25, 6.8], [6.888, 8.104, 7.644], [1.293, 6.114, 9.768], [7.098, 3.296, 6.027], [4.581, 2.198, 6.288], [8.854, 0.055, 7.454], [2.156, 0.557, 13.589], [4.718, 10.441, 14.185], [1.863, 7.658, 7.746], [7.353, 6.485, 12.235], [4.651, 6.639, 11.986], [3.31, 9.851, 13.799], [8.114, 7.74, 5.376], [8.868, 2.128, 23.422], [6.445, 2.098, 18.14], [-0.251, 5.649, 19.214], [6.059, 2.125, 23.472], [8.868, 5.63, 23.42], [0.107, 7.567, 17.422], [1.129, 3.876, 21.661], [3.624, 9.126, 23.423], [0.606, 9.778, 16.19], [2.487, 9.151, 19.841], [1.222, 9.266, 18.164], [10.163, 10.875, 23.049], [7.749, 5.658, 19.807], [3.823, 3.948, 19.309], [3.619, 2.133, 23.418], [5.318, 3.921, 17.852], [7.496, 2.127, 21.95], [5.005, 2.161, 19.592], [3.66, 7.376, 21.464], [2.674, 10.816, 17.818], [8.874, 9.128, 23.423], [7.908, 3.868, 17.846], [8.591, 8.734, 12.088], [3.616, 5.63, 23.424], [6.058, 5.626, 23.474], [3.654, 3.883, 21.464], [6.469, 5.579, 18.145], [4.913, 7.377, 23.049], [6.466, 9.173, 18.07], [2.247, 5.628, 21.948], [9.073, 4.008, 19.458], [9.18, 7.343, 19.237], [3.856, 7.355, 19.358], [6.379, 3.877, 21.66], [10.166, 7.377, 23.045], [6.449, 2.308, 13.423], [7.745, 9.08, 19.766], [7.954, 2.113, 19.814], [7.822, 7.318, 17.747], [8.905, 3.876, 21.466], [0.79, 8.002, 15.298], [1.56, 2.039, 17.9], [7.496, 5.627, 21.949], [3.946, 10.843, 19.376], [8.908, 10.875, 21.465], [0.809, 5.627, 23.471], [6.645, 9.061, 16.067], [9.03, 10.742, 19.398], [0.808, 2.126, 23.476], [6.065, 9.128, 23.475], [6.382, 10.876, 21.657], [4.908, 3.877, 23.047], [2.638, 7.58, 17.75], [2.522, 3.908, 17.658], [6.384, 7.378, 21.663], [4.916, 10.875, 23.048], [1.132, 10.877, 21.661], [3.658, 10.874, 21.466], [-0.126, 3.045, 18.394], [8.908, 7.378, 21.463], [5.02, 5.649, 19.614], [2.251, 9.128, 21.949], [2.245, 2.127, 21.95], [2.489, 2.184, 19.778], [5.265, 7.276, 17.7], [1.135, 7.379, 21.655], [-0.255, 8.99, 19.553], [10.159, 3.876, 23.049], [0.238, 0.597, 18.496], [7.5, 9.127, 21.95], [0.815, 9.125, 23.472], [5.009, 9.05, 19.549], [0.208, 4.809, 16.229], [8.977, 1.924, 15.286], [1.243, 5.8, 17.762], [6.228, 2.224, 16.169], [7.82, 10.871, 17.856], [5.705, 3.914, 15.278], [9.519, 3.316, 16.484], [2.75, 8.739, 14.882], [1.038, 2.27, 15.956], [6.739, 0.575, 14.834], [2.063, 4.161, 15.294], [4.009, 7.048, 15.777], [2.03, 6.636, 12.175], [-0.004, 0.787, 14.821], [7.449, 7.327, 15.635], [9.193, 7.65, 14.604], [5.353, 10.862, 17.9], [2.5, 5.655, 19.734], [3.984, 4.814, 15.355], [6.74, 5.466, 16.077]]}, "run_times": ["melt and quench of 2 cells with the learned potential PET-MAD, 64 runs (164 atoms): 2,049 to 6,253 s each on 4 vCPUs (AMD EPYC, Intel Xeon).", "r²SCAN relaxation in VASP, 128 runs (164 atoms): 1,185 to 4,456 s each on 16 vCPUs (AMD EPYC, Intel Xeon).", "HSE06 single point in VASP, 4 runs (164 atoms): 1,251 to 1,996 s each on 16 vCPUs (AMD EPYC, Intel Xeon)."]}